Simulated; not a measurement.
{"formula": "CuRuF6", "space_group": "P-1", "property": "surface energy and band edges", "of": {"face": "(1 0 -1)", "termination": "half a plane of F, with 2 F at 1.27 Å and CuRu at 1.80 Å beneath it as cut"}, "method": {"name": "r²SCAN on a slab, with HSE06 for the band edges that are marked so", "program": "dft", "known_error": "Magnets with a gap are untested, and on ten faces of other crystals ionisation energies were on average 0.8 eV too low in r²SCAN and 0.4 eV off in HSE06, and up to 1.7 and 1.1 too low."}, "notes": ["The slab was started in the crystal's magnetic order, and no other was tried at the face.", "The band edges are the crystal's own, and leave out the face's states in the gap.", "The moments are sizes, for each element's outermost atoms, however deep those lie. Each is within a sphere whose radius is about 0.4 of its atom's shortest bond, so a change in that bond at the face changes the value by that alone.", "The cut leaves half of one plane on each side, and a face that ends in a whole plane can have very different values.", "The cut breaks 7.3 Cu–F (1.94 Å) bonds per nm², for the two new faces together.", "The slab's atoms weren't shaken in DFT, so any distortion that orders the orbitals at the face may have been missed. In our tests with a U on six faces whose ions have a choice of orbitals, shaking lowered two surface energies, by 12 and 23%.", "The slab is bare and stoichiometric. A learned potential (PET-OMat) chose its cut and starting positions, from which r²SCAN relaxed it, with its middle held. A reconstruction may have been missed.", "The remaining notes are on the crystal's structure and ground state.", "r²SCAN can choose the wrong magnetic order, or give one to a crystal that really has none."], "caution": "The crystal's structure or ground state is in some doubt; see the notes after the results.", "values": {"surface_energy_J_per_m2": 0.32, "ionisation_energy_eV": 7.16, "electron_affinity_eV": 6.91, "ionisation_energy_hse06_eV": 8.29, "electron_affinity_hse06_eV": 5.77, "gap_at_face_eV": 0.15, "empty_surface_states_below_conduction_bottom_eV": 0.1, "tensile_surface_stress_averaged_over_directions_N_per_m": 1.6, "outer_atoms_move_out_from_slab_middle_A": {"F": 0.09}, "moment_within_spheres_of_topmost_atoms_μB": {"Ru": 1.16, "Cu": 0.66}, "their_moment_within_spheres_in_the_crystal_μB": {"Ru": 1.19, "Cu": 0.73}}, "structure": {"cell": {"a": 4.903, "b": 4.966, "c": 5.288, "alpha": 115.78, "beta": 90.05, "gamma": 117.91}, "sites": [["Cu", "1a", 0, 0, 0], ["Ru", "1f", 0.5, 0, 0.5], ["F", "2i", 0.1113, 0.8703, 0.26], ["F", "2i", 0.26, 0.8642, 0.7605], ["F", "2i", 0.4121, 0.5429, 0.2666]], "relaxed_in": "r²SCAN", "starting_structure": "a calculated one from the Open Quantum Materials Database", "slab": {"atoms": 48, "thickness_A": 21.5, "surface_cell": {"a": 4.97, "b": 5.57, "gamma": 86.2}}}, "ground_state": {"method": "r²SCAN", "program": "dft", "energy_above_hull_meV_per_atom": 0, "magnetic_order": "ferromagnetic"}, "notes_on_the_results": {"notes": ["The remaining notes are on the crystal's structure and ground state.", "The crystal's relaxation began in space group R-3 with 8 atoms in the primitive cell, and didn't keep that symmetry.", "The gap depends on the magnetic order: on the k-points of the final runs in r²SCAN, an order with opposed spins at +3.1 meV per Cu or Ru atom has a gap about 0.4 eV wider than the given order's.", "Without a U, the gap in r²SCAN of a compound with moments on an open d shell can be several times too narrow.", "The ground state leaves out spin–orbit coupling, which is strong on Ru, and can change or remove the moments, and with them the order and any gap."]}, "run_times": {"this_property": ["The learned potential PET-OMat, first guess at the structure, which DFT may not use (16 atoms): 9 s on 4 vCPUs (Intel Xeon).", "The learned potential PET-OMat, screening and relaxations of candidate slabs, 4 runs: from 83 s (at most 96 atoms, 1 face) to 5.0 min (at most 96 atoms, 13 faces) on 16 vCPUs, summing to 12 min.", "r²SCAN relaxation in a fixed cell, 8 runs (spin-polarised, cell with vacuum): from 75 s (48 atoms, 25 k-points, 3 steps) to 4.2 min (48 atoms, 56 k-points, 7 steps) on 16 vCPUs (AMD EPYC), summing to 19 min.", "r²SCAN single point, 12 runs (spin-polarised): from 17 s (16 atoms, 144 k-points) to 5.6 min (80 atoms, 64 k-points, cell with vacuum) on 16 vCPUs (AMD EPYC), summing to 20 min.", "r²SCAN single point with band energies, 4 runs (spin-polarised): from 11 s (8 atoms, 6×6×6 k-mesh, bands at 1 k-point) to 6.2 min (80 atoms, 64 k-points, bands at 20 k-points, cell with vacuum) on 16 vCPUs (AMD EPYC), summing to 14 min.", "r²SCAN single point with band energies (8 atoms, 80 k-points, bands at 1 k-point, spin-polarised): 10 s on 4 vCPUs (AMD EPYC).", "HSE06 single point with band energies (8 atoms, 80 k-points, bands at 3 k-points, spin-polarised): 26 s on 16 vCPUs (AMD EPYC).", "HSE06 single point, 3 runs (spin-polarised, cell with vacuum): from 5.3 min (32 atoms, 20 k-points) to 6.2 min (48 atoms, 9 k-points) on 16 vCPUs (AMD EPYC), summing to 17 min.", "Together these used 22 vCPU-hours.", "These runs were for 3 cuts of its faces together."]}}